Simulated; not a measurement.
{"property": "core-level binding energies and their shifts (XPS)", "molecule": "Co(acac)3", "molecule_name": "tris(acetylacetonato)cobalt", "structure_from": "One conformer of a single free molecule, which r²SCAN+rVV10 in our DFT code relaxed from the learned potential OrbMol's. Some such vapours are largely dimers, and some of these compounds may never have been made.", "series": ["Core levels of compounds of Co, as free molecules, changing the ligands", "Core levels of the compounds M(acac)3, as free molecules, changing the central atom M"], "definition": "A binding energy is the energy that takes one electron out of that atom's core shell, with the other electrons relaxed and the nuclei held, as in the main line of an X-ray photoelectron spectrum (XPS). It counts from the vacuum level. A shift is this line less the other, so that a positive one is a higher binding energy. Its initial-state part is the change in the depth of the shell's Kohn–Sham level without a hole, and its final-state part is the rest, which is negative where the hole is better screened. Satellites, multiplets and vibrations are left out.", "method": "Plane-wave PAW DFT in VASP 6.6.1, in r²SCAN, HSE06, RPBE and PBEsol, all on that one structure, with a cutoff of 450 eV, real-space projectors, Gaussian smearing of 0.05 eV and a cube 20 Å wide, with the Coulomb kernel cut off. The PAW files are Co, C, O and H. Each energy is the difference of two self-consistent total energies, with and without the hole (ΔSCF). The hole is spherical and has no spin, and the rest of the core is frozen. The runs have no spin. The electron leaves the molecule. With a hole the bands' fillings are held, with few or no empty bands, so VASP's warnings of too few bands and of their order are expected. The energy is minimised until a step gains under 3 meV, or for at most 40 steps (twice, if those still gain over 30), in PBEsol from the ground state's orbitals, and then in each other functional from the last one's. That aims at the state which grows out of the ground state, though where the hole pulls an empty level down, electrons can drift into it. Charges are Bader's, from critic2, and count the hole's own. They're only a rough guide to a shift, since a hole makes its atom's basin swell, and the border between two atoms of one element moves easily.", "scale": "The calculation gives only differences, so each functional is made to match one measured line of each element, which no shift depends on: Co 2p3/2 at 778.06 eV from the Fermi level in CoTe₂ (as given by Shelke et al., 2025), with HSE06 made to match r²SCAN on CoCp(CO)2 gas instead; C 1s at 290.84 eV in CH4 gas (as given by Wang and Chong, 2025); O 1s at 539.9 eV in H2O gas (as given by Ozaki et al., 2016). ", "known_errors": "Our lab check was on free molecules. r²SCAN missed 90 measured shifts between two gases or two atoms of one by 0.14 eV on average, or 7% of their mean size (HSE06 by 0.16 eV, RPBE by 0.21 eV and PBEsol by 0.17 eV), and by 0.8 at most, and had the right sign in 86 of the 86 of 0.2 eV or more. That met our own marks. A transition metal's own line in a compound is less sure: r²SCAN missed 6 measured shifts of Ti, Cr, Fe and Co between gases by 0.45 eV on average, or 18% (HSE06 by 0.30 eV). The scale of Co is set in a metallic crystal, and carries over to other materials less well. On such scales r²SCAN's binding energies of gases were off from measurements by -0.1 to +0.1 eV for Sn, -1.2 to -0.3 eV for Ti, -1.1 to -0.3 eV for Cr, +0.3 to +0.4 eV for Fe and +0.2 to +0.9 eV for Co (at most 0.3%), and no other element was tested. A distance between such a line and another element's has that error too, and shifts between like compounds should be surer. On the molecules by which we chose the PAW files, r²SCAN's shifts differed on average from those of all-electron PySCF, whose whole core relaxes, by 0.04 eV for Co (5%; 2 molecules; 0.17 eV in the final-state part alone), 0.05 eV for C (1%; 10 molecules; 0.03 eV in the final-state part alone) and 0.03 eV for O (2%; 8 molecules; 0.05 eV in the final-state part alone). A line also depends on its structure: bonds 0.02 Å shorter moved one molecule's Hf 4f by 0.22 eV.", "lines": [{"line": "Co 2p3/2", "atom": "Co1", "which_is": "Co bonded to 6 O", "atoms_like_it_with_itself": 1, "bond_lengths_ang": {"O": [1.88, 1.88, 1.88, 1.88, 1.88, 1.88]}, "doubt": "The functionals differ by over 1 eV, which is far more than usual.", "binding_energy_eV": {"r²SCAN": 786.63, "HSE06": 787.88, "RPBE": 786.07, "PBEsol": 786.1}, "shifts": [{"from": "free CoCp(CO)2's Co bonded to 7 C", "eV": {"r²SCAN": 0.15, "HSE06": 1.4, "RPBE": -0.26, "PBEsol": -0.33}, "initial-state_part_in_r²SCAN_eV": 0.25, "final-state_part_in_r²SCAN_eV": -0.1}], "in_r²SCAN": {"bader_charge_without_and_with_the_hole_e": [1.45, 1.23]}}, {"line": "C 1s", "atom": "C2", "which_is": "C bonded to 3 H and C", "atoms_like_it_with_itself": 6, "bond_lengths_ang": {"H": [1.09, 1.09, 1.09], "C": [1.5]}, "binding_energy_eV": {"r²SCAN": 290.35, "HSE06": 290.42, "RPBE": 290.26, "PBEsol": 290.33}, "shifts": [{"from": "free CH4's C bonded to 4 H", "eV": {"r²SCAN": -0.49, "HSE06": -0.42, "RPBE": -0.58, "PBEsol": -0.51}, "initial-state_part_in_r²SCAN_eV": 0.46, "final-state_part_in_r²SCAN_eV": -0.95}], "in_r²SCAN": {"bader_charge_without_and_with_the_hole_e": [0.01, -1.11]}}, {"line": "C 1s", "atom": "C3", "which_is": "C bonded to O and 2 C", "atoms_like_it_with_itself": 6, "bond_lengths_ang": {"O": [1.27], "C": [1.4, 1.5]}, "binding_energy_eV": {"r²SCAN": 291.74, "HSE06": 292.07, "RPBE": 291.41, "PBEsol": 291.61}, "shifts": [{"from": "free CH4's C bonded to 4 H", "eV": {"r²SCAN": 0.9, "HSE06": 1.23, "RPBE": 0.57, "PBEsol": 0.77}, "initial-state_part_in_r²SCAN_eV": 2.62, "final-state_part_in_r²SCAN_eV": -1.72}], "in_r²SCAN": {"bader_charge_without_and_with_the_hole_e": [0.73, -0.36]}}, {"line": "O 1s", "atom": "O4", "which_is": "O bonded to C and Co", "atoms_like_it_with_itself": 6, "bond_lengths_ang": {"C": [1.27], "Co": [1.88]}, "binding_energy_eV": {"r²SCAN": 536.64, "HSE06": 536.61, "RPBE": 536.52, "PBEsol": 536.76}, "shifts": [{"from": "free H2O's O bonded to 2 H", "eV": {"r²SCAN": -3.26, "HSE06": -3.29, "RPBE": -3.38, "PBEsol": -3.14}, "initial-state_part_in_r²SCAN_eV": -0.23, "final-state_part_in_r²SCAN_eV": -3.03}], "in_r²SCAN": {"bader_charge_without_and_with_the_hole_e": [-1.11, -0.69]}}, {"line": "C 1s", "atom": "C5", "which_is": "C bonded to H and 2 C", "atoms_like_it_with_itself": 3, "bond_lengths_ang": {"H": [1.08], "C": [1.4, 1.4]}, "binding_energy_eV": {"r²SCAN": 289.17, "HSE06": 289.2, "RPBE": 289.04, "PBEsol": 289.22}, "shifts": [{"from": "free CH4's C bonded to 4 H", "eV": {"r²SCAN": -1.67, "HSE06": -1.64, "RPBE": -1.8, "PBEsol": -1.62}, "initial-state_part_in_r²SCAN_eV": 0.0, "final-state_part_in_r²SCAN_eV": -1.67}], "in_r²SCAN": {"bader_charge_without_and_with_the_hole_e": [0.03, -1.28]}}], "agreement_of_the_functionals": {"shifts_whose_sign_they_agree_on": 4, "shifts_whose_sign_they_disagree_on": 1, "their_mean_span": "0.60 eV, or 46% of the shifts' mean size"}, "structure": {"about": "In Å. The atoms with lines are numbered.", "atoms": ["Co1 0.00 0.00 0.00", "C2 -0.47 -1.47 3.84", "C3 -0.22 -0.49 2.73", "O4 -0.27 -0.99 1.57", "C5 0.04 0.85 3.03", "C -0.14 -3.60 -2.04", "C 0.43 -2.43 -1.28", "O -0.43 -1.56 -0.95", "C 1.80 -2.39 -1.00", "C 2.42 -1.35 -0.30", "C 3.90 -1.39 -0.05", "O 1.84 -0.32 0.17", "H -0.65 -3.24 -2.93", "H 0.63 -4.32 -2.32", "H -0.88 -4.10 -1.42", "H 2.41 -3.20 -1.34", "H 4.35 -2.30 -0.44", "H 4.09 -1.32 1.02", "H 4.36 -0.52 -0.52", "C 0.57 3.24 2.51", "C 0.29 1.83 2.08", "O 0.30 1.66 0.82", "H -0.15 3.92 2.04", "H 0.52 3.36 3.59", "H 1.56 3.54 2.16", "H 0.06 1.14 4.07", "H -0.40 -1.01 4.82", "H 0.24 -2.30 3.77", "H -1.47 -1.90 3.72", "C -3.91 1.20 -0.66", "C -2.43 1.02 -0.89", "O -1.84 0.38 0.03", "C -1.84 1.54 -2.04", "C -0.48 1.43 -2.34", "C 0.05 2.03 -3.61", "O 0.39 0.84 -1.63", "H -4.38 0.22 -0.59", "H -4.38 1.78 -1.45", "H -4.07 1.70 0.30", "H -2.47 2.07 -2.74", "H -0.73 2.50 -4.20", "H 0.54 1.26 -4.20", "H 0.82 2.77 -3.35"]}, "run_times": ["the ground state of a molecule in VASP, in PBEsol and then RPBE and then r²SCAN and then HSE06 (43 atoms): 1,297 s on 16 vCPUs (AMD EPYC).", "a core hole of a molecule in VASP, in PBEsol and then RPBE and then r²SCAN and then HSE06, 5 runs (43 atoms): 657 to 3,951 s each on 16 vCPUs (AMD EPYC)."]}